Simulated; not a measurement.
{"formula": "FeAu8", "space_group": "I4/mmm", "property": "orbital make-up of the electronic states", "method": {"name": "r²SCAN, with Löwdin's projections of the states", "program": "our DFT code", "known_error": "In our tests on 61 crystals, our DFT code and VASP agreed within 0.05 eV on a centre and 1 point on a share nine times in ten, but another choice of orbitals often changes a share by 10 to 60% of itself, and typically moves a centre by 0.1 eV, or by 0.3 for an early metal's d and 0.7 for a metal's p."}, "notes": ["Our DFT code projects the states on free atoms' orbitals, made orthogonal by Löwdin's method, and our own script averages over energy, so counts and shares are approximate.", "A shell's centre is the mean energy of the middle 80% of its filled states, over all its element's atoms, and its marks are the means around their 10% and 90% points. Its count includes its share of the bonds, so a formally empty shell has one too.", "Energies are from the Fermi level, and states are counted down to −12 eV. A shell may have gaps between its marks, so its centre is a mean and needn't be a level. Weight in a distant band can pull a mark far out, and the centre too.", "Densities of states are of both spins, and are converged to about 5%, except beside narrow peaks and in dips. Those at the Fermi level are averaged over about 0.1 eV, so beside a steep edge they take in its tail.", "These states are calculated without spin–orbit coupling, which would split Au 5d.", "The remaining notes are on the crystal's structure and ground state.", "r²SCAN puts the magnetic metals Cr, Fe and Co too low in energy beside many of their compounds, so one that has been made can seem unstable, most of all where that element is among its competing phases.", "r²SCAN can give a metal moments that are too large, or that the real one lacks, and can choose the wrong order."], "caution": "Some of these results are doubtful; see the notes after them.", "values": {"filled_shells": {"Fe 3d": {"electrons_per_atom": 6.5, "centre_eV": -3.08, "lower_mark_eV": -5.3, "upper_mark_eV": -0.4}, "Au 5d": {"electrons_per_atom": 9.8, "centre_eV": -4.42, "lower_mark_eV": -6.5, "upper_mark_eV": -2.4}}, "states_at_the_fermi_level_per_eV_per_atom": 0.4, "mean_states_per_eV_per_atom_in_ranges_from_the_fermi_level": {"−1.5 to 0 eV": 0.37, "−0.3 to 0 eV": 0.59, "0 to 0.3 eV": 0.36, "0 to 1.5 eV": 0.39}, "shares_at_the_fermi_level_percent": {"Fe 3d": 33, "Au 5d": 22, "the rest": 45}, "states_at_the_fermi_level_per_eV_per_atom_of_its_element": {"Fe 3d": 1.16, "Au 5d": 0.1}}, "structure": {"cell": {"a": 8.783, "c": 4}, "sites": [["Fe", "2a", 0, 0, 0], ["Au", "8h", 0.3383, 0.3383, 0], ["Au", "8i", 0.3297, 0, 0]], "relaxed_in": "r²SCAN", "starting_structure": "a calculated one from the Alexandria database"}, "ground_state": {"method": "r²SCAN", "program": "our DFT code", "energy_above_hull_meV_per_atom": 43, "magnetic_order": "antiferromagnetic"}, "notes_on_the_results": {"notes": ["Within 1.5 eV of the Fermi level the density of states, per eV and atom and averaged over about 0.1 eV, is highest (0.71) at −0.25 eV. It stays above half of that from −0.47 to +0.23 eV. Within 1.5 eV of the Fermi level it is lowest (0.22) at −0.65 eV.", "The rest of the states lies in shells that aren't named, such as most elements' outer s, or in no orbital, as between the atoms. At the Fermi level it is so large that the named shells are a poor description. Most metals' empty p shells aren't projected on, so their neighbours' counts and shares take in part of that weight.", "The remaining notes are on the crystal's structure and ground state.", "In its magnetic order, a distortion strains the crystal by up to 0.9% and shifts atoms by up to 0.02 Å, which is averaged out in the structure that is given."]}, "run_times": {"this_property": ["Our DFT code, r²SCAN single point with density of states (18 atoms, 180 k-points, 1,089-point k-mesh for the density of states, spin-polarised): 1.9 min on 16 vCPUs (AMD EPYC)."]}}